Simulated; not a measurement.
{"formula": "HoPO4", "space_group": "I4_1/amd", "property": "the elastic constants, and the bulk, shear and Young's moduli, in a hybrid", "method": {"name": "small strains in a hybrid, starting from the crystal as relaxed in B3LYP", "program": "dft", "run_in": "B3LYP", "as_run": ["The DFT code strained the relaxed crystal in B3LYP. Its stresses are corrected for a coarse k-mesh by runs of r²SCAN."], "by_quantity": ["bulk modulus: B3LYP, Hill's mean"], "in_general": "The crystal is strained slightly along each independent direction, in the hybrid that relaxed it and its own magnetic order. Each cell's atoms are relaxed on a coarse k-mesh, and r²SCAN's change of stress on a fine one corrects for that, except in a magnetic or correlated insulator, or where a strain nearly closes r²SCAN's gap. The moduli are Hill's means at 0 K. The DFT code relaxes the crystal and each strained cell's atoms, and gives the stresses. Our own scripts combine them and fit the constants.", "caveats": ["Our PAW files hold the 4f electrons of Ho in the core, as those of a trivalent ion, so its 4f moments and levels are left out unless a method treats that shell by name."]}, "notes": ["The DFT code strained the relaxed crystal in B3LYP. Its stresses are corrected for a coarse k-mesh by runs of r²SCAN."], "caution": "Some of these results are doubtful; see the notes after them.", "structure": {"origin_choice": 2, "cell": {"a": 6.925, "c": 6.04}, "sites": [["Ho", "4a", 0, 0.75, 0.125], ["P", "4b", 0, 0.25, 0.375], ["O", "16h", 0, 0.0762, 0.2152]], "relaxed_in": "B3LYP", "starting_structure": "a measured one from the Crystallography Open Database"}, "values": {"bulk_modulus_in_GPa": 145, "shear_modulus_in_GPa": 68, "Young's_modulus_in_GPa": 176}, "notes_on_the_results": {"notes": ["Elastic constants in GPa (atoms relaxed under strains of about 1%, x along a and y in the plane of a and b): C₁₁ = 266, C₁₂ = 27.6, C₁₃ = 97.4, C₃₃ = 376, C₄₄ = 76.7, C₆₆ = 21.4.", "A polycrystal, by Hill's mean: bulk modulus 145 GPa, shear modulus 67.8 GPa, Young's modulus 176 GPa, Poisson's ratio 0.30. The crystal is so anisotropic that the mean is only a rough guide, since Reuss's and Voigt's bounds put the shear modulus between 54.9 and 80.6 GPa.", "Held at the hybrid's lattice and not its own, and with its atoms relaxed, r²SCAN gives a bulk modulus of 138 GPa and a shear modulus of 67.4 GPa."]}, "run_times": {"this_calculation": ["r²SCAN relaxation in a fixed cell for the elastic constants, 3 runs (12 atoms, 5×5×5 k-mesh): from 12 s to 20 s (both of those: 4 steps) on 4 vCPUs (Intel Xeon), summing to 44 s.", "r²SCAN relaxation in a fixed cell for the elastic constants, 2 runs (12 atoms, 5×5×5 k-mesh, 6 steps): 7 to 13 s each on 16 vCPUs (AMD EPYC).", "B3LYP relaxation in a fixed cell for the elastic constants, 4 runs (12 atoms, 3×3×3 k-mesh): from 14 s (1 step) to 63 s (3 steps) on 16 vCPUs (AMD EPYC), summing to 2.0 min.", "r²SCAN single point for the elastic constants, 8 runs (12 atoms): from 6 s (3×3×3 k-mesh) to 11 s (5×5×5 k-mesh) on 4 vCPUs (Intel Xeon), summing to 63 s.", "Together these used 45 vCPU-minutes."]}}